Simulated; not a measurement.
{"formula": "Sr2La4Mg2RuO12", "space_group": "P4/nmm", "property": "relaxed structure and formation energy", "method": {"name": "r²SCAN", "program": "dft", "known_error": "On oxides and halides in our tests, it missed measured formation enthalpies by 0.07 eV per atom and volumes by 1% on average. Its competing phases and elements may have used any of our builds. Put on one zero, their energies agreed within 0.13 meV per atom in nine of ten, but about one magnetic run in fifty ended in another state."}, "notes": ["The hull is built from a list of measured and predicted phases of these elements, in the same method. Most of those were relaxed by a learned potential and then loosely by DFT, which in a few left the potential's cell as it was.", "In our tests the cohesive energies of 22 transition metals missed by 0.4 eV per atom on average, and a compound carries its elements' errors in proportion.", "The states at the Fermi level are averaged over about 0.1 eV.", "A label such as Sr1 counts that element's sites, in the structure's order.", "Without a U, r²SCAN can turn an insulating oxide or halide with moments into a metal.", "The calculation leaves out spin–orbit coupling, which is strong on Ru, and can change or remove the moments, and with them the order and any gap.", "r²SCAN can give a metal moments that are too large, or that the real one lacks, and can choose the wrong order."], "caution": "Some of these results are doubtful; see the notes after them.", "values": {"formation_energy_eV_per_atom": -3.068, "energy_above_hull_meV_per_atom": 42, "cohesive_energy_eV_per_atom": 6.07, "band_gap_eV": 0.0, "states_at_fermi_level_per_eV_per_atom": 0.07, "unenhanced_sommerfeld_coefficient_mJ_per_K2_per_mol_of_atoms": 0.16, "density_g_per_cm3": 6.24, "volume_Å3_per_atom": 13.59, "magnetic_order": "ferromagnetic", "kind_of_order_is_decided_in_this_method": false, "net_moment_μB_per_formula_unit": 2.0, "dimensions_of_bonding": 3, "is_polar": false, "nearest_neighbours_Å": {"Mg–O": 1.94, "Ru–O": 1.94, "La–O": 2.33, "Sr–O": 2.34}, "neighbours": {"Sr1": "9 O (1 at 2.44, 4 at 2.68 and 4 at 2.75 Å)", "Sr2": "9 O (1 at 2.34, 4 at 2.67 and 4 at 2.76 Å)", "La1, La2, La3 and La4": "9 O at 2.33 to 2.79 Å", "Mg1": "6 O (4 at 1.94, 1 at 2.14 and 1 at 2.24 Å) [MgO₆ octahedron, uneven bonds]", "Mg2": "6 O (4 at 1.94, 1 at 2.22 and 1 at 2.23 Å) [MgO₆ octahedron, uneven bonds]", "Ru": "6 O (4 at 1.94, 1 at 2.05 and 1 at 2.08 Å) [RuO₆ octahedron]", "O1": "1 Mg at 2.14 Å, 1 Sr at 2.34 Å and 4 La at 2.78 Å", "O2, O3 and O4": "1 Mg at 2.22 to 2.24 Å and 5 La (1 at 2.33 and 4 at 2.79 Å)", "O5": "1 Ru at 2.08 Å, 1 La at 2.50 Å and 4 Sr at 2.76 Å", "O6": "1 Ru at 2.05 Å and 5 Sr (1 at 2.44 and 4 at 2.75 Å)", "O7": "2 Ru at 1.94 Å (179° apart) and 4 Sr (2 at 2.67 and 2 at 2.68 Å)", "O8 and O9": "2 Mg at 1.94 Å (179 to 180° apart) and 4 La at 2.59 to 2.60 Å"}, "shortest_distances_of_other_pairs_Å": {"La–Mg": 3.24, "Sr–Ru": 3.29, "La–La": 3.44, "Sr–Sr": 3.68, "Mg–Mg": 3.89, "Ru–Ru": 3.89, "Sr–La": 3.9}, "lowest_mixture_of_other_formulas": [{"formula": "La2O3", "space_group": "P-3m1", "share_of_atoms": 0.461, "formation_energy_eV_per_atom": -3.683, "structure_is_from": "the Materials Project"}, {"formula": "Sr10MgRu4O20", "space_group": "I4/m", "share_of_atoms": 0.312, "formation_energy_eV_per_atom": -2.473, "structure_is_by_analogy": true}, {"formula": "MgO", "space_group": "Fm-3m", "share_of_atoms": 0.161, "formation_energy_eV_per_atom": -2.973, "structure_is_from": "the Materials Project"}, {"formula": "SrLaMgRuO6", "space_group": "Pc", "share_of_atoms": 0.059, "formation_energy_eV_per_atom": -2.689, "structure_is_from": "the Materials Project"}, {"formula": "Ru", "share_of_atoms": 0.006}], "energy_above_that_mixture_meV_per_atom": 42}, "structure": {"origin_choice": 2, "cell": {"a": 3.886, "c": 37.801}, "sites": [["Sr", "2c", 0.25, 0.25, 0.0348], ["Sr", "2c", 0.25, 0.25, 0.1321], ["La", "2c", 0.25, 0.25, 0.3715], ["La", "2c", 0.25, 0.25, 0.4625], ["La", "2c", 0.25, 0.25, 0.7035], ["La", "2c", 0.25, 0.25, 0.7948], ["Mg", "2c", 0.25, 0.25, 0.2505], ["Mg", "2c", 0.25, 0.25, 0.583], ["Ru", "2c", 0.25, 0.25, 0.916], ["O", "2c", 0.25, 0.25, 0.194], ["O", "2c", 0.25, 0.25, 0.3099], ["O", "2c", 0.25, 0.25, 0.5242], ["O", "2c", 0.25, 0.25, 0.6419], ["O", "2c", 0.25, 0.25, 0.861], ["O", "2c", 0.25, 0.25, 0.9703], ["O", "4f", 0.75, 0.25, 0.0835], ["O", "4f", 0.75, 0.25, 0.2509], ["O", "4f", 0.75, 0.25, 0.417]], "relaxed_in": "r²SCAN", "before_relaxation": {"source": "a calculated one from the Materials Project", "space_group": "C2/m", "cell": {"a": 5.586, "b": 5.559, "c": 37.937, "beta": 90.09}, "sites": [["Sr", "4i", 0.2463, 0, 0.3676], ["Sr", "4i", 0.2487, 0, 0.4653], ["La", "4i", 0.2337, 0, 0.7968], ["La", "4i", 0.2356, 0, 0.1283], ["La", "4i", 0.2648, 0, 0.0375], ["La", "4i", 0.2795, 0, 0.7055], ["Mg", "4i", 0.2497, 0, 0.2489], ["Mg", "4i", 0.2502, 0, 0.917], ["Ru", "4i", 0.2509, 0, 0.5841], ["O", "4i", 0.2297, 0, 0.1894], ["O", "4i", 0.231, 0, 0.8579], ["O", "4i", 0.2475, 0, 0.5292], ["O", "4i", 0.2541, 0, 0.6398], ["O", "4i", 0.2704, 0, 0.9763], ["O", "4i", 0.2849, 0, 0.3059], ["O", "8j", 0.0002, 0.25, 0.9171], ["O", "8j", 0.0011, 0.2505, 0.2486], ["O", "8j", 0.0006, 0.2499, 0.5836]]}}, "notes_on_the_results": {"notes": ["DFT reaches this structure both by itself and after a learned potential has taken the relaxation's first steps. No distortion of lower symmetry was looked for, except any that an order of spins or orbitals brings, so the crystal may be unstable against one.", "The crystal's relaxation began in space group C2/m with 42 atoms in the primitive cell, and ended within 0.03 Å of the higher symmetry of space group P4/nmm.", "Through its 9 O, Sr1 shares faces with 5 Sr and 4 Ru, edges with 4 Sr, and corners with 8 Sr and 1 Ru. Through its 9 O, Sr2 shares faces with 5 Sr and 4 Ru, edges with 4 La, and corners with 8 Sr and 1 Mg. Through their 9 O, La1 to La3 each share faces with 5 La and 4 Mg, edges with 4 La, and corners with 8 La and 1 Mg. Through its 9 O, La4 shares faces with 5 La and 4 Mg, edges with 4 Sr, and corners with 8 La and 1 Ru. Through its 6 O, Mg1 shares faces with 8 La, and corners with 1 Sr, 1 La and 4 Mg (Mg–O–Mg 179°). Through its 6 O, Mg2 shares faces with 8 La, and corners with 2 La and 4 Mg (Mg–O–Mg 180°). Through its 6 O, Ru shares faces with 8 Sr, and corners with 1 Sr, 1 La and 4 Ru (Ru–O–Ru 179°).", "The formation energy is relative to fcc Sr (ferromagnetic in r²SCAN, unlike the real metal; the moments lower that metal by about 8 meV per Sr atom), double hcp La, hcp Mg, hcp Ru and O₂ molecules.", "Another structure of this formula, one from the Materials Project in space group I4/mmm, lies 9 meV per atom above the crystal.", "The magnetic order is undecided, since the lowest states are too close to rank with confidence."]}, "run_times": {"relaxation_and_ground_state": ["The learned potential PET-MAD, first guess at the structure, which DFT may not use (42 atoms): 18 s on 4 vCPUs (AMD EPYC).", "r²SCAN single point, 10 runs: from 17 s (42 atoms, 60 k-points, light settings) to 84 s (84 atoms, 60 k-points, spin-polarised, light settings) on 16 vCPUs, summing to 7.0 min.", "r²SCAN relaxation, 7 runs: from 61 s (42 atoms, 49 k-points, spin-polarised, 8 steps) to 5.7 min (84 atoms, 100 k-points, spin-polarised, 10 steps) on 16 vCPUs, summing to 19 min.", "r²SCAN single point with band energies, 3 runs (42 atoms, 270 k-points, spin-polarised): from 89 s (bands at 10 k-points) to 3.0 min (bands at 128 k-points) on 16 vCPUs (AMD EPYC), summing to 6.3 min.", "Together these used 8.5 vCPU-hours."]}}